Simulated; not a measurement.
{"formula": "Sr5Ag4Zn", "space_group": "P4/mmm", "property": "Bader charges", "method": {"name": "r²SCAN, with Bader's analysis of the density", "program": "our DFT code", "known_error": "In our tests on over 100 crystals, our DFT code's and VASP's mean charges of an element differed by 0.01 e in the median, and by about 0.3 e at most, in perchlorates, where our DFT code's match a calculation with all the electrons."}, "notes": ["A Bader charge is not an oxidation state: in a salt it's usually smaller, and in an alloy it also counts how the atoms share the space.", "Our own script averages the atoms' charges, and gives any maximum of the density on a bond between two like atoms of a non-metal or metalloid to those atoms.", "Electrons between the atoms, as in an electride, count as an atom's unless the density has a maximum there."], "structure": {"cell": {"a": 3.896, "c": 19.447}, "sites": [["Sr", "1a", 0, 0, 0], ["Sr", "2g", 0, 0, 0.1996], ["Sr", "2g", 0, 0, 0.4011], ["Ag", "2h", 0.5, 0.5, 0.1], ["Ag", "2h", 0.5, 0.5, 0.3], ["Zn", "1d", 0.5, 0.5, 0.5]], "relaxed_in": "r²SCAN", "starting_structure": "a calculated one from the Alexandria database"}, "values": {"mean_charges_e": {"Sr": 1.28, "Ag": -1.28, "Zn": -1.25}, "mean_basin_volumes_Å3": {"Sr": 21.6, "Ag": 37.7, "Zn": 36.5}}, "ground_state": {"method": "r²SCAN", "program": "our DFT code", "energy_above_hull_meV_per_atom": 58, "magnetic_order": "none"}, "run_times": {"this_property": ["Our DFT code, r²SCAN single point with Bader charges (10 atoms, 324 k-points): 26 s on 4 vCPUs (AMD EPYC)."]}}